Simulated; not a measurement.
{"formula": "Tl3VS4", "space_group": "I-43m", "property": "relaxed structure and ground state", "method": {"name": "r²SCAN+D4", "program": "dft", "in_general": "The crystal is relaxed with density functional theory in a plane-wave PAW code, using r²SCAN+D4, with spin. That is r²SCAN, a meta-GGA functional, with the D4 correction for dispersion forces. DFT starts from a learned potential's guess (PET-MAD or PET-OMat) where that lies near the starting structure, and from the starting structure too where the guess goes far. A few collinear magnetic orders are tried wherever a moment survives, and the relaxation keeps the starting symmetry unless such an order lowers it. All this is at 0 K, for perfectly ordered crystals, without zero-point energy, spin–orbit coupling or a Hubbard U. D4 adds an attraction between pairs of atoms, whose strength goes by their elements, their numbers of neighbours and their estimated charges, and a term for triples. For many elements the pairs' strength can change abruptly with the number of neighbours, which put steps of up to 40 meV per atom in the energies of their measured crystals as we scaled the cells. Such steps turned up with Be, Na, Mg, K, Ca, Cr, Mn, Fe, Co, Ni, Rb, Sr, Tc, Ru, Pd, In, Sn, Cs, Ba, Eu, Re, Os, Tl and Pb, though seldom with some of them. Smaller ones, of up to about 7 meV per atom, also turned up with some of the other elements, most often Mo and W.", "caveats": ["Spin–orbit coupling, which is left out, may narrow this gap. In our tests on 202 insulators with thallium, pooled over methods from PBE and r²SCAN to hybrids and G₀W₀, it took 0.15 eV off the gap in the median, and up to 1.0."]}, "notes": ["The dispersion term of r²SCAN+D4 can change abruptly with an atom's number of neighbours. As we scaled measured crystals' cells, this put steps of up to 13 meV per atom in the energies of some with Tl. We didn't check this crystal or its elements' references for such a step. One could make its cell and energy wrong."], "values": {"volume_Å3_per_atom": 26.8, "density_g_per_cm3": 6.14, "formation_energy_eV_per_atom": -0.74, "band_gap_eV": 2.16, "least_direct_gap_eV": 2.16, "magnetic_order": "none"}, "structure": {"cell": {"a": 7.541}, "sites": [["Tl", "6b", 0, 0.5, 0.5], ["V", "2a", 0, 0, 0], ["S", "8c", 0.1648, 0.1648, 0.1648]], "relaxed_in": "r²SCAN+D4", "starting_structure": "a measured one from the Crystallography Open Database", "before_relaxation": {"space_group": "I-43m", "cell": {"a": 7.504}, "sites": [["Tl", "6b", 0, 0.5, 0.5], ["V", "2a", 0, 0, 0], ["S", "8c", 0.167, 0.167, 0.167]]}}, "measured": ["Measured at an unlisted temperature: a = 7.504 Å (Comptes Rendus Hebdomadaires des Seances de l'Academie des Sciences, Serie C, Sciences Chimiques 287, 47, 1978; COD 1530958). The relaxed volume is 1.5% larger. In the measured cell, the relaxed fractional coordinates put every atom within 0.03 Å of its measured place."], "notes_on_the_results": {"notes": ["Relaxed Tl₃VS₄: space group I-43m, 8 atoms in the primitive cell, 26.80 Å³ per atom, 6.14 g/cm³", "Neighbours: Tl has 4 S at 3.08 Å, 4 Tl at 3.77 Å and 2 V at 3.77 Å. V has 4 S at 2.15 Å [VS₄ tetrahedron]. S has 1 V at 2.15 Å and 3 Tl at 3.08 Å.", "Formation energy: −0.740 eV per atom, from hcp Tl (space group P6_3/mmc), bcc V (space group Im-3m) and orthorhombic S₈ (space group Fddd).", "Magnetism: no moments survive from a start with parallel spins.", "Band gap (r²SCAN+D4): 2.16 eV, direct, at N. Spin–orbit coupling, which is left out, may narrow this gap. In our tests on 202 insulators with thallium, pooled over methods from PBE and r²SCAN to hybrids and G₀W₀, it took 0.15 eV off the gap in the median, and up to 1.0."]}, "run_times": {"this_calculation": ["r²SCAN+D4 single point (8 atoms, 4×4×4 k-mesh, spin-polarised): 10 s on 4 vCPUs (AMD EPYC).", "r²SCAN+D4 relaxation, 2 runs (8 atoms): 8 s (6×6×6 k-mesh, 3 steps) and 10 s (4×4×4 k-mesh, 7 steps) on 4 vCPUs (AMD EPYC).", "r²SCAN+D4 single point with band energies, 2 runs (8 atoms, 4×4×4 k-mesh): 5 s (bands at 16 k-points) and 13 s (bands at 32 k-points) on 4 vCPUs.", "Together these used 3.1 vCPU-minutes."]}}